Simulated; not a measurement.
{"formula": "Ti4CrZn3", "space_group": "P4/mmm", "property": "magnetic ground state among collinear orders", "method": {"name": "r²SCAN", "program": "dft", "known_error": "On metals of V to Ni other than oxides and halides in our tests, it told rightly whether a magnet has a net moment or is an antiferromagnet in 82 of 96, made strong magnets' net moments 14% too large on average, and gave moments to 13 of 22 that have no magnetic order. Its competing phases and elements may have used any of our builds. Put on one zero, their energies agreed within 0.13 meV per atom in nine of ten, but about one magnetic run in fifty ended in another state."}, "notes": ["The moments are spins alone, and a site's is that within a sphere whose radius is about 0.4 of its atom's shortest bond.", "A label such as Ti1 counts that element's sites, in the structure's order.", "r²SCAN puts the magnetic metals Cr, Fe and Co too low in energy beside many of their compounds, so one that has been made can seem unstable, most of all where that element is among its competing phases.", "Plain r²SCAN's moments in the antiferromagnetic metals that we tested were about right where the measured ones are large, but 1 to 2 μB too high where those are about 2 μB or less. Plain r²SCAN also gives moments, small or large, to many metals that have no magnetic order."], "caution": "Some of these results are doubtful; see the notes after them.", "structure": {"cell": {"a": 3.072, "c": 12.866}, "sites": [["Ti", "2g", 0, 0, 0.1135], ["Ti", "2g", 0, 0, 0.3709], ["Cr", "1c", 0.5, 0.5, 0], ["Zn", "1d", 0.5, 0.5, 0.5], ["Zn", "2h", 0.5, 0.5, 0.2411]], "relaxed_in": "r²SCAN", "starting_structure": "a calculated one from the Alexandria database"}, "values": {"magnetic_order": "antiferromagnetic", "kind_of_order_is_decided_in_this_method": true, "net_moment_μB_per_formula_unit": 0.0, "site_moments_μB": {"Ti1": [0.43, -0.43], "Ti2": [0.7, -0.7], "Cr": [1.55, -1.55]}, "list_of_orders": [{"order": "the ground state's order (spins opposed in none of the Ti2–Ti2 pairs at 3.04 Å, all at 3.42 Å and none of the Cr–Ti2 pairs at 5.33 Å)", "energy_meV_per_magnetic_atom": -30}, {"order": "parallel spins", "energy_meV_per_magnetic_atom": 0}, {"order": "spins opposed in none of the Ti2–Ti2 pairs at 3.04 Å, all at 3.42 Å and half of the Cr–Ti2 pairs at 5.33 Å", "energy_meV_per_magnetic_atom": 3.2}]}, "ground_state": {"method": "r²SCAN", "program": "dft", "energy_above_hull_meV_per_atom": 28}, "notes_on_the_results": {"notes": ["By their coarse meshes of k-points, the list's energies can be several meV off.", "Spins are parallel out to 12.66 Å, and opposed in all of the Cr–Cr pairs at 12.87 Å and in none at 13.03 Å. The spins form alternating (001) layers, 12.9 Å apart.", "This is the lowest state found from 16 collinear starts. The list's distances and energies, per Cr, are from rougher runs with fewer k-points, on the structure relaxed from parallel spins. With the two compared states relaxed and with the full k-points, this state lies 38 meV per Cr below parallel spins. The list leaves out further states, from +28 up."]}}